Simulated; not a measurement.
{"material": "amorphous SiO₂/largely crystalline HfO₂ with an oxide layer of 50% Sr and 50% Zr, at 10.9×10¹⁴ cations/cm²", "family": "thinner and thicker dipole layers between amorphous silica and largely crystalline hafnia", "design": {"dopant": "Zr", "codopant": "Sr", "share": 50, "cations": 12}, "added_cations_1e14_per_cm2": {"Sr": 5.44, "Zr": 5.44}, "method": "Learned potentials made this structure. NEP89 quenched the two films, and PET-MAD relaxed them, and then, with every mass set to 25 u, melted the middle of the stack at 5000 K, held it at 3200 K for 4.5 ps, cooled it to 1400 K in 9 ps and then to 100 K, and relaxed it. r²SCAN at 500 eV (PAW, Γ point, dipole correction) then relaxed it for up to 12 steps, towards 0.12 eV/Å. Atoms tagged 0 stayed where the potentials put them, and those tagged 2 moved as one body. The undoped stacks' and crystalline oxides' values were calculated beforehand in the DFT code, with the same PAW files. A threshold shift is the vacuum step of a blank, which is the same stack with a layer of HfO₂, less this stack's. The blank's layer has as many cations as this one. What HSE06 adds to the blank is taken from a blank with eight. No cell was tested for whether bonds still join the silica to the hafnia.", "check_against_measurements": "At this dose the method failed its check. With La, Al and Y, mean shifts from the blank were 0.37 V off, where predicting no shift gives 0.29, though the three came out in the measured order. From the stack with no layer, which wasn't the check's zero, they were 0.20 V off. The measured values were interpolated or scaled from other doses, and the other elements and quantities are unchecked at this one. Measured with Sr alone, in other stacks: the most negative of five caps of unknown dose (Kirsch et al., Applied Physics Letters, 2008), whose shifts were 0.25 to 0.6 V in size (Sivasubramani et al., VLSI Symposium 2007). No measured shift was compared for Zr.", "limits": "There is no silicon channel, gate metal or fixed charge, and the layer was put at the interface by hand. The potentials have no explicit long-range electrostatics. PET-MAD's energies favour large dipoles more than r²SCAN's do, so it probably exaggerates differences between layers. The slab's free faces can set its gap. The melt's height is fixed by an assumed volume for each oxide, which the added thickness mostly repeats.", "note": "This is one small glass. Its step scatters from glass to glass by 0.6 to 1.2 V, depending on the layer, so only the mean of many is a prediction. A state's shares are as the DFT code divides it among the atoms, and another division would give other shares.", "zero_of_the_shifts": "The blank only adds HfO₂ to HfO₂, which should shift nothing, yet its vacuum step lies 0.41 ± 0.05 V from that of the stack with no layer, for an unknown cause. So the zero of these shifts is unsure by about that much, and those from the blank were mostly more negative than the measured ones.", "threshold_shift_of_all_cells_V": {"mean": -0.906, "standard_error": 0.074, "cells": 127, "mean_from_the_stack_with_no_layer": -0.501}, "r2SCAN": {"vacuum_step_hafnia_less_silica_eV": -0.269, "slab_gap_eV": 4.187, "highest_filled_state_shares": {"O": 0.95, "Si": 0.03, "Hf": 0.0, "Zr": 0.01, "Sr": 0.01}, "lowest_empty_state_shares": {"O": 0.5, "Si": 0.03, "Hf": 0.07, "Zr": 0.35, "Sr": 0.06}, "threshold_shift_V": -1.56, "largest_force_left_eV_per_angstrom": 0.114, "dopants": {"Sr": {"effective_coordination_number": 5.24, "oxygen_bond_angstrom": 2.488, "share_of_its_oxygens_on_Si": 0.5, "share_of_its_oxygens_on_Hf": 0.29}, "Zr": {"effective_coordination_number": 4.54, "oxygen_bond_angstrom": 2.049, "share_of_its_oxygens_on_Si": 0.3, "share_of_its_oxygens_on_Hf": 0.39}}, "Si_O_Si_bridges": 43, "oxygens_on_one_Si": 10, "O_O_bonds": 0}, "structure_from_the_learned_potentials": {"cell_angstrom": [10.5, 10.5, 31.0], "elements": "O Si O O O O Si O O O Si O O O Si O O Si O Si O Si O O O Si O Si Si O Si Si O O O O Si O O O O O Si O O O O O Si Si Si Si O O O O O O O O Si O O Si Si Si O O Si O Si O O Hf O Hf Hf Hf Hf O Hf O Hf Hf O O Hf O Hf O Hf O Hf O O Hf O O O Hf O Hf O O O O O O O O O O Hf O O O O O O O O O O O Hf Hf Hf O Hf O O Hf O O O O Hf O Hf O Hf O O O O O Zr O O O Sr O Sr Zr O O O O Sr O Zr O Zr O Sr O O O O Zr Sr Zr O Sr", "tags": "010100001001101001000101011101000010001111011110110101011011111010010011112211221221121212112222111112212221122121222111122212211112121112222121111111111111111111111111111111", "positions_angstrom": [[2.121, 7.28, 5.464], [6.76, 8.594, 10.101], [10.264, 1.556, 8.199], [3.244, 4.919, 14.086], [2.691, 8.242, 7.953], [8.355, 8.876, 7.018], [4.831, 10.38, 6.347], [0.05, 10.174, 6.238], [4.935, 6.955, 14.066], [6.27, 8.581, 8.586], [0.687, 0.964, 6.975], [2.312, 9.16, 11.11], [1.418, 2.274, 10.048], [10.127, 7.461, 5.835], [2.618, 7.591, 11.033], [0.096, 8.623, 8.251], [5.405, 4.219, 6.614], [5.138, 6.209, 10.337], [1.073, 3.748, 7.804], [0.381, 2.865, 8.958], [3.674, 9.359, 5.769], [7.519, 1.724, 12.377], [3.021, 3.514, 5.941], [8.348, 8.872, 10.368], [0.8, 4.905, 5.48], [3.963, 5.985, 13.175], [9.928, 8.733, 12.472], [7.635, 2.591, 15.374], [0.868, 6.426, 6.047], [4.77, 5.449, 11.736], [1.425, 3.586, 6.228], [3.498, 0.993, 8.57], [4.831, 1.484, 5.873], [4.603, 10.494, 7.94], [5.857, 9.638, 10.893], [6.742, 6.724, 6.856], [9.913, 8.779, 6.788], [4.023, 2.496, 8.172], [3.534, 0.74, 10.168], [9.62, 4.708, 12.361], [10.441, 0.086, 10.611], [5.973, 1.302, 12.386], [6.857, 8.356, 7.1], [3.977, 7.33, 10.196], [2.724, 6.96, 12.506], [9.79, 3.717, 9.805], [6.558, 7.032, 10.616], [1.055, 6.288, 7.666], [8.153, 5.748, 15.18], [9.299, 9.747, 11.43], [1.317, 7.613, 8.556], [0.747, 1.345, 11.193], [0.813, 2.128, 5.825], [1.909, 0.946, 12.237], [2.126, 0.716, 7.718], [4.077, 10.178, 12.69], [7.834, 2.927, 11.343], [6.137, 9.443, 6.104], [8.312, 0.374, 12.016], [1.371, 7.101, 10.095], [3.044, 0.017, 11.522], [10.254, 2.295, 12.021], [7.458, 4.244, 15.33], [5.452, 5.758, 7.227], [5.671, 10.202, 12.407], [3.242, 7.932, 6.436], [4.287, 6.706, 6.62], [7.976, 2.196, 13.844], [4.372, 2.923, 6.629], [5.309, 5.519, 8.834], [9.353, 3.532, 11.377], [9.932, 8.532, 16.778], [2.557, 1.901, 19.627], [7.782, 5.798, 20.209], [2.566, 3.448, 23.515], [4.316, 4.862, 24.001], [4.312, 5.924, 20.119], [9.59, 3.155, 21.478], [4.316, 10.11, 24.014], [6.07, 5.974, 23.721], [6.093, 8.437, 21.379], [9.564, 3.445, 23.519], [0.816, 4.86, 24.001], [2.553, 8.509, 21.381], [2.586, 7.238, 19.699], [2.565, 0.722, 23.718], [9.562, 8.456, 21.392], [4.314, 8.736, 25.486], [0.753, 0.59, 20.062], [7.812, 3.487, 25.474], [4.356, 0.586, 20.112], [5.981, 4.536, 19.86], [9.566, 2.194, 25.103], [2.565, 8.696, 23.531], [4.312, 3.49, 25.472], [0.817, 10.108, 24.014], [9.694, 4.592, 20.129], [7.752, 4.572, 21.853], [0.871, 2.058, 21.537], [0.875, 5.86, 20.139], [6.0, 9.757, 19.777], [7.818, 4.86, 24.004], [0.815, 6.294, 25.532], [7.763, 9.846, 21.826], [4.316, 1.051, 25.531], [6.063, 3.45, 23.517], [6.063, 8.698, 23.531], [0.912, 4.6, 21.9], [9.531, 1.873, 19.847], [0.816, 1.05, 25.533], [0.818, 3.489, 25.472], [0.653, 0.738, 17.983], [2.566, 7.441, 25.11], [4.31, 4.601, 21.843], [7.821, 6.294, 25.535], [9.566, 0.717, 23.723], [6.068, 0.723, 23.721], [0.803, 7.335, 21.546], [6.128, 7.017, 19.899], [4.261, 2.06, 21.555], [0.865, 9.853, 21.825], [9.567, 5.972, 23.717], [9.564, 8.694, 23.53], [4.316, 6.295, 25.53], [6.023, 3.184, 21.376], [7.814, 10.108, 24.016], [6.066, 2.198, 25.102], [7.789, 2.082, 21.645], [2.57, 3.26, 21.389], [1.415, 3.012, 16.485], [6.06, 1.774, 19.792], [2.567, 2.199, 25.1], [4.316, 9.865, 21.814], [2.564, 5.974, 23.716], [5.212, 8.79, 16.597], [2.378, 7.906, 16.452], [7.815, 0.632, 20.175], [7.816, 1.049, 25.536], [9.567, 7.44, 25.11], [0.816, 8.736, 25.486], [6.068, 7.443, 25.112], [4.289, 7.344, 21.592], [7.811, 8.734, 25.488], [9.48, 7.135, 19.664], [4.185, 0.386, 17.879], [7.395, 6.718, 16.299], [6.237, 0.133, 17.116], [2.605, 9.799, 19.78], [8.984, 2.19, 16.152], [9.694, 5.673, 15.675], [0.334, 2.514, 14.439], [7.874, 7.328, 21.655], [8.792, 6.736, 11.795], [2.71, 1.95, 17.57], [3.901, 3.395, 17.439], [9.574, 9.848, 19.952], [6.334, 1.954, 16.077], [2.563, 4.661, 19.913], [5.942, 4.606, 17.373], [8.143, 5.294, 18.249], [3.564, 8.263, 17.821], [7.772, 6.626, 13.895], [9.455, 6.749, 17.569], [7.516, 9.752, 15.866], [9.946, 3.44, 17.94], [7.912, 0.479, 18.114], [0.604, 5.733, 18.065], [4.279, 6.375, 18.007], [0.152, 0.209, 15.113], [6.374, 8.066, 15.007], [0.806, 8.511, 14.577], [9.602, 0.009, 16.736], [6.456, 9.311, 13.436], [2.526, 5.233, 16.413]]}, "structure_after_r2SCAN": {"cell_angstrom": [10.5, 10.5, 31.0], "elements": "O Si O O O O Si O O O Si O O O Si O O Si O Si O Si O O O Si O Si Si O Si Si O O O O Si O O O O O Si O O O O O Si Si Si Si O O O O O O O O Si O O Si Si Si O O Si O Si O O Hf O Hf Hf Hf Hf O Hf O Hf Hf O O Hf O Hf O Hf O Hf O O Hf O O O Hf O Hf O O O O O O O O O O Hf O O O O O O O O O O O Hf Hf Hf O Hf O O Hf O O O O Hf O Hf O Hf O O O O O Zr O O O Sr O Sr Zr O O O O Sr O Zr O Zr O Sr O O O O Zr Sr Zr O Sr", "tags": "010100001001101001000101011101000010001111011110110101011011111010010011112211221221121212112222111112212221122121222111122212211112121112222121111111111111111111111111111111", "positions_angstrom": [[2.121, 7.28, 5.464], [6.798, 8.618, 10.094], [10.264, 1.556, 8.199], [3.344, 4.789, 14.011], [2.691, 8.242, 7.953], [8.355, 8.876, 7.018], [4.831, 10.38, 6.347], [0.05, 10.174, 6.238], [5.029, 6.859, 14.067], [6.27, 8.581, 8.586], [0.687, 0.964, 6.975], [2.373, 9.138, 11.2], [1.455, 2.284, 10.016], [10.127, 7.461, 5.835], [2.651, 7.569, 11.063], [0.096, 8.623, 8.251], [5.405, 4.219, 6.614], [5.163, 6.218, 10.332], [1.073, 3.748, 7.804], [0.381, 2.865, 8.958], [3.674, 9.359, 5.769], [7.654, 1.682, 12.435], [3.021, 3.514, 5.941], [8.397, 8.87, 10.319], [0.8, 4.905, 5.48], [4.051, 5.915, 13.166], [10.006, 8.677, 12.407], [7.941, 2.499, 15.414], [0.868, 6.426, 6.047], [4.832, 5.421, 11.705], [1.425, 3.586, 6.228], [3.498, 0.993, 8.57], [4.831, 1.484, 5.873], [4.603, 10.494, 7.94], [5.924, 9.691, 10.881], [6.742, 6.724, 6.856], [9.913, 8.779, 6.788], [4.023, 2.496, 8.172], [3.543, 0.714, 10.159], [9.745, 4.756, 12.314], [10.539, 0.07, 10.589], [6.11, 1.267, 12.509], [6.857, 8.356, 7.1], [3.996, 7.33, 10.196], [2.786, 6.89, 12.512], [9.791, 3.694, 9.809], [6.572, 7.06, 10.602], [1.055, 6.288, 7.666], [8.376, 5.704, 15.179], [9.388, 9.715, 11.386], [1.317, 7.613, 8.556], [0.814, 1.349, 11.174], [0.813, 2.128, 5.825], [1.976, 0.968, 12.23], [2.126, 0.716, 7.718], [4.165, 10.215, 12.701], [7.909, 2.931, 11.435], [6.137, 9.443, 6.104], [8.408, 0.343, 11.968], [1.398, 7.126, 10.1], [3.109, 0.008, 11.547], [10.34, 2.296, 12.023], [7.786, 4.155, 15.351], [5.452, 5.758, 7.227], [5.764, 10.177, 12.433], [3.242, 7.932, 6.436], [4.287, 6.706, 6.62], [8.218, 2.078, 13.88], [4.372, 2.923, 6.629], [5.309, 5.519, 8.834], [9.428, 3.535, 11.409], [10.134, 8.457, 16.798], [2.854, 1.832, 19.601], [8.075, 5.726, 20.194], [2.877, 3.385, 23.483], [4.628, 4.8, 23.969], [4.613, 5.852, 20.099], [9.89, 3.085, 21.454], [4.627, 10.047, 23.982], [6.382, 5.912, 23.688], [6.391, 8.375, 21.339], [9.876, 3.382, 23.487], [1.127, 4.797, 23.969], [2.853, 8.44, 21.361], [2.87, 7.16, 19.687], [2.877, 0.66, 23.686], [9.856, 8.381, 21.366], [4.626, 8.673, 25.454], [1.066, 0.515, 20.057], [8.123, 3.424, 25.441], [4.663, 0.523, 20.088], [6.29, 4.468, 19.836], [9.878, 2.131, 25.07], [2.876, 8.634, 23.499], [4.624, 3.428, 25.439], [1.128, 10.045, 23.982], [9.991, 4.524, 20.11], [8.057, 4.498, 21.822], [1.176, 1.993, 21.514], [1.178, 5.787, 20.12], [6.297, 9.687, 19.707], [8.129, 4.797, 23.972], [1.127, 6.232, 25.499], [8.062, 9.776, 21.781], [4.628, 0.988, 25.499], [6.374, 3.387, 23.485], [6.375, 8.635, 23.499], [1.226, 4.54, 21.862], [9.842, 1.801, 19.815], [1.128, 0.987, 25.5], [1.13, 3.426, 25.439], [0.973, 0.636, 17.963], [2.878, 7.378, 25.078], [4.619, 4.536, 21.804], [8.133, 6.231, 25.502], [9.877, 0.654, 23.691], [6.379, 0.66, 23.688], [1.097, 7.268, 21.521], [6.428, 6.955, 19.866], [4.564, 1.994, 21.521], [1.183, 9.791, 21.794], [9.879, 5.91, 23.684], [9.875, 8.631, 23.497], [4.627, 6.233, 25.498], [6.332, 3.108, 21.354], [8.126, 10.045, 23.984], [6.378, 2.135, 25.069], [8.102, 2.006, 21.616], [2.875, 3.195, 21.363], [1.697, 2.903, 16.46], [6.375, 1.703, 19.77], [2.878, 2.136, 25.068], [4.631, 9.801, 21.771], [2.876, 5.912, 23.683], [5.407, 8.692, 16.597], [2.571, 7.79, 16.463], [8.134, 0.563, 20.146], [8.128, 0.986, 25.504], [9.879, 7.378, 25.078], [1.128, 8.673, 25.454], [6.379, 7.38, 25.08], [4.589, 7.28, 21.557], [8.123, 8.672, 25.455], [9.77, 7.066, 19.645], [4.481, 0.33, 17.863], [7.58, 6.625, 16.303], [6.508, 0.007, 17.139], [2.914, 9.719, 19.742], [9.315, 2.081, 16.139], [9.944, 5.745, 15.595], [0.698, 2.292, 14.416], [8.17, 7.254, 21.632], [8.789, 6.723, 11.769], [3.024, 1.872, 17.549], [4.189, 3.325, 17.388], [9.893, 9.774, 19.928], [6.654, 1.879, 16.154], [2.863, 4.587, 19.874], [6.228, 4.531, 17.372], [8.443, 5.198, 18.222], [3.77, 8.162, 17.823], [7.902, 6.552, 13.899], [9.73, 6.661, 17.575], [7.686, 9.614, 15.813], [10.245, 3.356, 17.93], [8.226, 0.362, 18.081], [0.884, 5.644, 18.033], [4.538, 6.287, 17.988], [0.416, 0.032, 15.098], [6.531, 7.978, 15.019], [0.874, 8.258, 14.591], [9.933, -0.067, 16.78], [6.525, 9.187, 13.384], [2.8, 5.14, 16.391]]}, "run_times": ["melt and quench of 2 cells with the learned potential PET-MAD, 64 runs (174 atoms): 2,868 to 5,263 s each on 4 vCPUs (AMD EPYC, Intel Xeon).", "r²SCAN relaxation, 127 runs (174 atoms): 126 to 1,047 s each on 16 vCPUs (AMD EPYC, Intel Xeon).", "HSE06 single point, 4 runs (174 atoms): 421 to 773 s each on 16 vCPUs (AMD EPYC)."]}